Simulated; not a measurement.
{"reaction": "[Fe(C₂H₄NO₂)(H₂O)₄]⁺ ⇌ [Fe(C₂H₄NO₂)(OH)(H₂O)₃] + H⁺", "what": "Loss of a proton from Fe(II) with 1 × glycinate, at a net charge of +1", "ligand": {"name": "glycinate", "as_a_neutral_molecule": "C₂H₅NO₂", "SMILES_without_its_movable_protons,_and_with_its_donors_numbered": "[NH2:1]CC([O-:2])=[O:3]"}, "about": "An equilibrium in water at 25 °C and infinite dilution, of the sort that decides what wet etches, cleans and polishes dissolve and keep in solution. A complex here has one central atom, and is given in its lowest form found, with whatever number of bound waters that has. Ions and ligands are crossed to fill series, so many of these species would really precipitate, polymerise or react further, or form too slowly to be seen, and none of that is considered.", "series": ["Loss of a proton from M(II) with 1 × glycinate, at a net charge of +1", "Loss of a proton from Fe(II) with 1 × L, at a net charge of +1", "Loss of a proton from Fe(II) with n × glycinate, at a net charge of +2 − n", "Loss of a proton from Fe(II) with 1 × glycinate, at a net charge of q"], "method": {"solvent": "There are two models of the water, both inside a continuum. The fuller one gives each solute 12 explicit outer waters, beyond any that are bound to its centre. The other has no outer waters. The continuum has no hydrogen bonds, and hydrates small or highly charged ions too weakly, so without outer waters a reaction that neutralises charge is often too favourable by many powers of ten.", "structures": "The learned potential OrbMol-v2, with a cheap continuum and corrections from DFT, searched the number of bound waters, the donors, the protons' places, the shape and the conformation. The lowest forms were then relaxed in B3LYP-D4 by PySCF, in C-PCM water with SMD's radii, with def2-SVP on H to F, def2-TZVP on heavier atoms (less the main groups' f functions), and diffuse functions on N, chalcogens and halogens. They were ranked by their free energy in ωB97M-V, the main method, less 8 kJ/mol for each bound water, which is our estimate of its gain from outer waters. The lowest was given outer waters, as were any close second and any likely form with one or two more bound waters, which may last only among outer ones. The lowest of those was then taken, by that method and the potential's vibrations, or by DFT's own where those were in doubt. It's used in every method. The model with no outer waters uses the form from which that cluster was begun, which needn't be its own lowest. Except under its clusters, a species is described below as it is with no outer waters.", "outer_waters": "The learned potential searched about 250 arrangements of the outer waters on that form, and B3LYP-D4 relaxed the whole of the likeliest cluster in which the solute keeps its protons and ligands. Its vibrations are from one-sided differences of DFT's forces, less the potential's estimate of their anharmonic error. A solute X has the chemical potential of X(H₂O)₁₂, less that of (H₂O)₁₂ at a twelfth of the liquid's concentration. One minimum so stands for the liquid's many arrangements. Bound waters may come off as it relaxes, which leaves more than 12 outer ones, and those further ones are subtracted at water's own chemical potential. The solute's conformation isn't searched again among the waters, so it may keep an inner hydrogen bond that they would really open. A free ligand, or an ion with only water's ligands, usually has the mean of two or three independent searches. Any CCSD(T) value with outer waters is ωB97M-V's, plus what CCSD(T) changes in the reaction without them, in which each proton is for this counted as H₃O⁺ less H₂O. There is none if a species has another form among the waters.", "free_energies": "All methods share the terms for nuclear motion: a rigid rotor with B3LYP-D4's unscaled harmonic vibrations, from differences of its forces, with Grimme's free-rotor entropy for modes under about 100 cm⁻¹. Small imaginary wavenumbers, which waters' nearly free turns often give, count as real. The terms include the spin's multiplicity and the symmetry number, which for a complex and its clusters is that of its donors on the nearest ideal polyhedron, halved if it's chiral and its ligand isn't. A linear complex has the whole molecule's, if that is larger. Other forms, conformers and orbital degeneracy aren't counted. Solutes are at 1 mol/L, and water is the pure liquid.", "energies": "Final energies are single points by PySCF, in the def2-TZVPD basis with density fitting, in SMD's continuum of water at 25 °C, with SMD18's radii for Br and I and at least 2 Å for each metal. Elements past Kr have def2's scalar-relativistic core potentials, and there is no other relativity, no spin–orbit coupling and no counterpoise correction. The second continuum is C-PCM, with 1.2 times the van der Waals radii (1.32 Å for H, and at least 2.4 Å for metals) and no surface tensions. The values in a vacuum are on the same structures. There most ions with two or more negative charges don't bind their last electrons, which only the basis holds in. Open shells are unrestricted. Several fillings of the centre's open shell were tried where its levels lie close.", "water": "With outer waters, a water molecule's chemical potential is the step from (H₂O)₁₂ to (H₂O)₁₃, by the means of about 16 searches of each. Without them, it's that of one molecule in the continuum, at 55.34 mol/L.", "protons": "With outer waters, the proton's chemical potential is calculated, as the step from (H₂O)₁₂ to H⁺(H₂O)₁₂. Without them it isn't calculated: its hydration free energy is −1112.5 kJ/mol, which Tissandier and colleagues derived from measurements (as given by Kelly, Cramer and Truhlar, J. Phys. Chem. B 111, 408).", "properties": "Charges, spins and Wiberg's bond orders are of ωB97M-V's orbitals in SMD, in intrinsic atomic orbitals that are built on the free atoms' Hartree–Fock orbitals. The frontier levels are that calculation's too, where the lowest empty one is often a diffuse state, and the dipole is about the centre of mass.", "tests": "Of 464 species that were searched again with twice the starts, 13 came out over 14 kJ/mol lower with outer waters, which is 2.5 powers of ten in a constant, and 13 as much higher. The largest fall was 25 kJ/mol. Of 925 searches of outer waters on ions that had several, 1 ended over 25 kJ/mol above their middle one, or the lower of two. Such a stray is left out, but wouldn't be noticed in a complex with a ligand, which nearly always has only one. In 189 reactions with no outer waters, ωB97M-V/def2-QZVPPD was 2.9 kJ/mol from the main method on average (4.2% of their free energies' mean size). In 189 reactions with no outer waters, ωB97M-V by Psi4 was 0.9 kJ/mol from the main method on average (1.3% of their free energies' mean size).", "runs": "The runs below include those on rival forms, whose warnings needn't apply to the forms that are used."}, "results": [{"model": "with 12 outer waters", "equation": "[Fe(C₂H₄NO₂)(H₂O)₄]⁺ ⇌ [Fe(C₂H₄NO₂)(OH)(H₂O)₃] + H⁺", "known_error": "Against 183 pKa values of complexes and oxoacids that were measured, or follow from measured constants, ωB97M-V's values with 12 outer waters were 1.6 powers of ten off on average (26% of their mean size), with a mean error of −0.3. The other methods' average misses were: PBE0-D3(BJ) 2.2, r²SCAN-D4 2.6, CCSD(T) 2.1 (on 81). Between like-charged cases that differ only in the ion or the ligand, the 1548 changes were off by 55% of their measured mean size, and 90% of the 1221 of a power of ten or more had the right sign. Within one oxidation state, the 563 changes were off by 80% of their measured mean size, and 85% of the 362 of a power of ten or more had the right sign. The check of ωB97M-V, whose marks were 2 powers of ten, 50% and 85%, was missed. For the 50 with this case's charges, the mean error was −0.1, with a standard deviation of 2.5. Too few have this ion or this ligand to give an error for those.", "scatter": "Independent searches of one solute's outer waters scatter by about 6 kJ/mol, which here is a standard deviation of about 1.4 in the value.", "pKa": {"ωB97M-V": 5.4, "PBE0-D3(BJ)": 4.5, "r²SCAN-D4": 3.0}, "agreement": "The 3 methods agree in sign, and span 2.4, or 44% of ωB97M-V's value. They share the structures and the model of the water, whose errors aren't in that spread."}, {"model": "with no outer waters", "equation": "[Fe(C₂H₄NO₂)(H₂O)₄]⁺ ⇌ [Fe(C₂H₄NO₂)(OH)(H₂O)₃] + H⁺", "known_error": "Against 184 pKa values of complexes and oxoacids that were measured, or follow from measured constants, ωB97M-V's values with no outer waters were 3.7 powers of ten off on average (61% of their mean size), with a mean error of −1.6. The other methods' average misses were: PBE0-D3(BJ) 3.7, r²SCAN-D4 3.6, LC-ωPBE-D3(BJ) 3.8, CCSD(T) 4.3 (on 98). Between like-charged cases that differ only in the ion or the ligand, the 1583 changes were off by 91% of their measured mean size, and 87% of the 1256 of a power of ten or more had the right sign. Within one oxidation state, the 564 changes were off by 118% of their measured mean size, and 85% of the 363 of a power of ten or more had the right sign. The check of ωB97M-V, whose marks were 2 powers of ten, 50% and 85%, was missed. For the 50 with this case's charges, the mean error was −2.6, with a standard deviation of 3.1. Too few have this ion or this ligand to give an error for those.", "pKa": {"ωB97M-V": 8.9, "PBE0-D3(BJ)": 11.8, "r²SCAN-D4": 9.9, "LC-ωPBE-D3(BJ)": 11.9}, "agreement": "The 4 methods agree in sign, and span 3.0, or 34% of ωB97M-V's value. They share the structures and the model of the water, whose errors aren't in that spread.", "in_another_continuum": {"ωB97M-V in C-PCM": 9.0}}], "free_energy's_parts_kJ_per_mol": {"ωB97M-V energy in a vacuum": 958.8, "ωB97M-V SMD solvation": 257.9, "the protons' cited hydration": -1112.5, "B3LYP-D4 nuclear motion, with spin and symmetry": -53.2, "total with no outer waters": 51.0, "ωB97M-V change to the model with outer waters": -20.2, "total with 12 outer waters": 30.7}, "species": [{"species": "[Fe(C₂H₄NO₂)(H₂O)₄]⁺", "spin": "quintet", "spins_tried": ["quintet"], "ωB97M-V_⟨S²⟩": 6.006, "coordination_number": 6, "shape": "octahedral", "opposite_each_other": ["H₂O and H₂O", "H₂O and amine N of C₂H₄NO₂", "H₂O and carboxyl O of C₂H₄NO₂"], "bonds_to_the_centre": [{"donor": "carboxyl O of C₂H₄NO₂", "B3LYP-D4_lengths_Å": [2.059], "ωB97M-V_bond_orders": [0.23]}, {"donor": "amine N of C₂H₄NO₂", "B3LYP-D4_lengths_Å": [2.198], "ωB97M-V_bond_orders": [0.19]}, {"donor": "H₂O", "B3LYP-D4_lengths_Å": [2.172, 2.177, 2.192, 2.197], "ωB97M-V_bond_orders": [0.15, 0.15, 0.14, 0.14]}], "ωB97M-V_charges_e": {"Fe": 1.41, "C₂H₄NO₂": -0.75, "H₂O, on average": 0.08}, "ωB97M-V_spin_on_the_centre": 3.78, "most_positive_proton": {"on": "O", "ωB97M-V_charge_e": 0.433, "B3LYP-D4_bond_length_Å": 0.971}, "ωB97M-V_levels_eV": {"highest filled": -8.55, "lowest empty": 0.449}, "ωB97M-V_dipole_D": 23.27, "ωB97M-V_SMD_solvation_energy_kJ_per_mol": -471.1, "B3LYP-D4_zero_point_energy_kJ_per_mol": 436.4, "symmetry_number": 1, "searched": {"relaxations by the learned potential": 528, "constitutions ranked by DFT": 91, "forms that DFT began to relax": 12}, "other_forms": [{"form": "[Fe(C₂H₄NO₂)(H₂O)₃]⁺", "spin": "quintet", "shape": "trigonal bipyramidal", "donors": {"amine N of C₂H₄NO₂": 1, "carboxyl O of C₂H₄NO₂": 1, "H₂O": 3}, "free_energy_above_it_with_no_outer_waters_kJ_per_mol": {"ωB97M-V": 14.7, "PBE0-D3(BJ)": 9.7, "r²SCAN-D4": 13.9, "LC-ωPBE-D3(BJ)": 8.8}}], "B3LYP-D4_harmonic_wavenumbers_cm⁻¹": "44 69 74 82 92 109 114 117 125 128 140 150 157 163 218 232 253 280 291 303 317 325 337 356 406 469 490 507 522 526 552 585 718 909 930 1038 1077 1157 1312 1350 1393 1432 1571 1575 1580 1583 1590 1625 3062 3118 3491 3561 3752 3755 3757 3758 3829 3831 3833 3834", "B3LYP-D4_atoms_Å": "Fe 0.000 0.000 0.000; N 1.280 1.769 0.255; C 2.079 1.924 -0.970; C 1.390 1.303 -2.189; O 0.453 0.457 -1.955; O 1.784 1.612 -3.327; H 0.685 2.588 0.395; H 1.889 1.716 1.073; H 3.032 1.385 -0.848; H 2.324 2.975 -1.192; O 1.697 -1.376 0.228; O -1.859 1.160 0.024; O -0.341 -0.317 2.126; O -1.208 -1.718 -0.552; H 2.382 -1.142 0.874; H 1.493 -2.310 0.396; H -1.916 1.917 0.629; H -2.691 0.674 0.141; H 0.449 -0.440 2.678; H -0.871 0.361 2.577; H -0.896 -2.598 -0.285; H -2.155 -1.704 -0.338", "its_clusters_with_outer_waters": [{"hydrogen_bonds_given_to_the_outer_waters": 8, "hydrogen_bonds_taken_from_them": 5, "ωB97M-V_charge_on_them_e": 0.23, "B3LYP-D4_bonds_to_the_centre_Å": {"carboxyl O of C₂H₄NO₂": [2.096], "amine N of C₂H₄NO₂": [2.2], "H₂O": [2.166, 2.173, 2.207, 2.214]}, "ωB97M-V_chemical_potential_less_that_with_no_outer_waters_kJ_per_mol": -10.7}], "the_first_cluster's_B3LYP-D4_atoms_Å": "Fe 0.000 0.000 0.000; N 1.143 1.859 -0.274; C 1.657 1.931 -1.649; C 0.894 0.999 -2.589; O 0.277 0.016 -2.078; O 0.934 1.237 -3.825; H 0.500 2.634 -0.099; H 1.902 1.953 0.401; H 2.704 1.588 -1.667; H 1.641 2.952 -2.056; O 1.808 -1.109 0.475; O -1.897 1.093 -0.329; O -0.333 0.295 2.119; O -1.160 -1.878 -0.008; H 2.018 -1.004 1.434; H 1.691 -2.071 0.300; H -2.191 1.524 0.503; H -2.602 0.476 -0.634; H 0.506 0.221 2.637; H -0.780 1.159 2.295; H -1.399 -2.113 0.921; H -2.015 -1.704 -0.476; O -1.625 3.562 -1.663; H -1.671 2.624 -1.381; H -1.103 3.590 -2.498; O -1.857 2.510 2.059; H -2.503 2.783 2.728; H -1.503 3.345 1.653; O -2.780 -1.482 -3.939; H -2.163 -0.855 -4.399; H -2.342 -2.345 -3.989; O 0.982 -3.602 -0.368; H 0.106 -3.155 -0.340; H 0.912 -4.331 0.267; O 0.839 -2.920 4.051; H -0.042 -2.727 3.652; H 0.674 -3.006 5.002; O -0.191 3.770 -4.054; H -0.798 3.772 -4.809; H 0.270 2.902 -4.101; O 4.165 0.378 4.542; H 3.940 1.037 5.218; H 4.800 0.832 3.964; O -3.341 -0.985 -1.355; H -3.169 -1.145 -2.323; H -4.252 -1.270 -1.187; O -1.457 -2.121 2.707; H -2.327 -2.148 3.133; H -1.204 -1.167 2.658; O -1.167 0.273 -5.256; H -0.366 0.562 -4.746; H -0.820 -0.115 -6.073; O 1.982 -0.583 3.150; H 2.751 -0.238 3.660; H 1.676 -1.409 3.599; O -0.935 4.675 0.707; H -1.103 4.344 -0.214; H 0.022 4.817 0.761"}, {"species": "[Fe(C₂H₄NO₂)(OH)(H₂O)₃]", "spin": "quintet", "spins_tried": ["quintet"], "ωB97M-V_⟨S²⟩": 6.007, "coordination_number": 6, "shape": "octahedral", "opposite_each_other": ["H₂O and H₂O", "H₂O and amine N of C₂H₄NO₂", "OH and carboxyl O of C₂H₄NO₂"], "bonds_to_the_centre": [{"donor": "carboxyl O of C₂H₄NO₂", "B3LYP-D4_lengths_Å": [2.12], "ωB97M-V_bond_orders": [0.18]}, {"donor": "amine N of C₂H₄NO₂", "B3LYP-D4_lengths_Å": [2.225], "ωB97M-V_bond_orders": [0.18]}, {"donor": "OH", "B3LYP-D4_lengths_Å": [1.959], "ωB97M-V_bond_orders": [0.35]}, {"donor": "H₂O", "B3LYP-D4_lengths_Å": [2.273, 2.283, 2.292], "ωB97M-V_bond_orders": [0.12, 0.12, 0.11]}], "ωB97M-V_charges_e": {"Fe": 1.38, "C₂H₄NO₂": -0.78, "H₂O, on average": 0.06, "OH": -0.79}, "ωB97M-V_spin_on_the_centre": 3.76, "most_positive_proton": {"on": "O", "ωB97M-V_charge_e": 0.426, "B3LYP-D4_bond_length_Å": 0.97}, "ωB97M-V_levels_eV": {"highest filled": -7.973, "lowest empty": 0.627}, "ωB97M-V_dipole_D": 7.57, "ωB97M-V_SMD_solvation_energy_kJ_per_mol": -213.2, "B3LYP-D4_zero_point_energy_kJ_per_mol": 401.7, "symmetry_number": 1, "searched": {"relaxations by the learned potential": 176, "constitutions ranked by DFT": 31, "forms that DFT began to relax": 9}, "other_forms": [{"form": "[Fe(C₂H₄NO₂)(OH)(H₂O)₂]", "spin": "quintet", "shape": "trigonal bipyramidal", "donors": {"amine N of C₂H₄NO₂": 1, "carboxyl O of C₂H₄NO₂": 1, "H₂O": 2, "OH": 1}, "free_energy_above_it_with_no_outer_waters_kJ_per_mol": {"ωB97M-V": -2.2, "PBE0-D3(BJ)": -7.3, "r²SCAN-D4": -3.9, "LC-ωPBE-D3(BJ)": -8.4}}, {"form": "[Fe(C₂H₄NO₂)(OH)(H₂O)]", "spin": "quintet", "shape": "tetrahedral", "donors": {"amine N of C₂H₄NO₂": 1, "carboxyl O of C₂H₄NO₂": 1, "H₂O": 1, "OH": 1}, "free_energy_above_it_with_no_outer_waters_kJ_per_mol": {"ωB97M-V": 7.8, "PBE0-D3(BJ)": -3.1, "r²SCAN-D4": 4.9, "LC-ωPBE-D3(BJ)": -5.7}}], "B3LYP-D4_harmonic_wavenumbers_cm⁻¹": "99i 68i 47 75 79 83 92 96 113 127 128 148 163 188 189 201 231 242 265 327 350 361 391 439 452 459 462 482 544 575 586 714 907 928 1026 1082 1158 1312 1355 1404 1440 1575 1577 1582 1598 1610 3057 3112 3493 3564 3759 3760 3761 3821 3836 3836 3838", "B3LYP-D4_atoms_Å": "Fe 0.000 0.000 0.000; N 0.782 1.833 -0.990; C 2.178 1.596 -1.378; C 2.860 0.559 -0.479; O 2.100 -0.198 0.215; O 4.105 0.484 -0.497; H 0.726 2.605 -0.321; H 0.228 2.117 -1.799; H 2.201 1.181 -2.398; H 2.785 2.515 -1.388; O 0.183 -1.139 -1.959; O -1.946 0.102 -0.198; O -0.035 1.009 2.048; O 0.000 -2.031 1.062; H 0.423 0.500 2.735; H -0.108 -0.633 -2.734; H -2.397 0.517 0.551; H 0.642 -2.089 1.788; H 0.392 1.880 2.062; H -0.339 -1.956 -1.985; H -0.858 -2.221 1.475", "forms_compared_with_outer_waters": {"about": "Each is from its own search, and as DFT left it. Their free energies are by ωB97M-V and the learned potential's vibrations, and are unsure by about 10 kJ/mol. ", "forms": [{"form": "[Fe(C₂H₄NO₂)(OH)(H₂O)₃]", "spin": "quintet", "shape": "octahedral", "donors": {"amine N of C₂H₄NO₂": 1, "carboxyl O of C₂H₄NO₂": 1, "H₂O": 3, "OH": 1}, "free_energy_kJ_per_mol": 0}, {"form": "[Fe(C₂H₄NO₂)(OH)(H₂O)₂]", "spin": "quintet", "shape": "trigonal bipyramidal", "donors": {"amine N of C₂H₄NO₂": 1, "carboxyl O of C₂H₄NO₂": 1, "H₂O": 2, "OH": 1}, "free_energy_kJ_per_mol": 28}]}, "its_clusters_with_outer_waters": [{"hydrogen_bonds_given_to_the_outer_waters": 7, "hydrogen_bonds_taken_from_them": 6, "ωB97M-V_charge_on_them_e": -0.05, "B3LYP-D4_bonds_to_the_centre_Å": {"carboxyl O of C₂H₄NO₂": [2.138], "amine N of C₂H₄NO₂": [2.219], "OH": [2.02], "H₂O": [2.23, 2.255, 2.261]}, "ωB97M-V_chemical_potential_less_that_with_no_outer_waters_kJ_per_mol": -38.0}], "the_first_cluster's_B3LYP-D4_atoms_Å": "Fe 0.000 0.000 0.000; N 0.147 2.124 -0.625; C 1.531 2.403 -1.018; C 2.525 1.488 -0.312; O 2.070 0.458 0.277; O 3.747 1.778 -0.355; H -0.100 2.699 0.183; H -0.492 2.371 -1.388; H 1.650 2.214 -2.097; H 1.832 3.447 -0.839; O 0.476 -0.610 -2.118; O -1.918 -0.536 -0.334; O -0.382 0.651 2.099; O 0.629 -2.041 0.742; H 0.004 -0.003 2.720; H 0.796 -1.527 -2.295; H -2.559 -0.166 0.289; H 0.634 -2.028 1.726; H 0.087 1.505 2.267; H -0.356 -0.511 -2.627; H -0.106 -2.641 0.465; O 0.901 -1.415 3.402; H 1.840 -1.131 3.241; H 0.885 -1.874 4.254; O 4.551 1.444 3.871; H 4.118 0.671 3.425; H 4.143 1.492 4.748; O 4.936 -0.690 -0.725; H 5.593 -0.870 -0.036; H 4.587 0.210 -0.513; O 3.302 -0.556 2.532; H 2.960 -0.228 1.665; H 3.797 -1.389 2.345; O 1.572 -3.090 -2.609; H 2.187 -3.065 -1.836; H 0.983 -3.840 -2.435; O 3.080 -2.720 -0.340; H 3.635 -1.922 -0.512; H 2.251 -2.399 0.087; O -1.690 -3.162 -0.165; H -1.654 -3.517 -1.066; H -1.886 -2.181 -0.273; O -1.641 2.638 -3.099; H -1.005 2.734 -3.823; H -1.870 1.677 -3.093; O 3.572 3.327 2.107; H 3.798 2.914 1.251; H 3.944 2.705 2.780; O 0.840 3.090 2.324; H 1.826 3.165 2.250; H 0.607 3.607 3.109; O -2.148 -0.039 -2.865; H -2.208 -0.240 -1.872; H -2.834 -0.563 -3.302; O 4.443 -3.030 2.046; H 5.395 -3.053 1.863; H 4.012 -3.085 1.159"}], "run_times": ["a search by a learned potential (OrbMol-v2, with a cheap continuum), with single points by B3LYP-D4 in C-PCM water in PySCF, 2 runs (3 to 25 atoms): 18 to 917 s each on 8 vCPUs (AMD EPYC).", "relaxation of the likeliest forms by B3LYP-D4 in C-PCM water, in PySCF, 4 runs (24 to 25 atoms): 286 to 2,186 s each on 16 vCPUs (AMD EPYC, Intel Xeon).", "a search by a learned potential (OrbMol-v2, with a cheap continuum), with single points and forces by B3LYP-D4 in C-PCM water in PySCF, 3 runs (24 to 25 atoms): 1,262 to 1,897 s each on 8 vCPUs (AMD EPYC).", "relaxation of the likeliest forms by B3LYP-D4 in C-PCM water, in PySCF (3 atoms): 17 s on 4 vCPUs (AMD EPYC).", "vibrations by B3LYP-D4 in C-PCM water, in PySCF (3 atoms): 5 s on 4 vCPUs (AMD EPYC).", "def2-TZVPD single points in PySCF, in four functionals in SMD water, and in ωB97M-V also in C-PCM and a vacuum, 12 runs (3 to 25 atoms): 11 to 1,395 s each on 4 vCPUs (AMD EPYC, Intel Xeon).", "vibrations by B3LYP-D4 in C-PCM water, in PySCF, 5 runs (15 to 22 atoms): 234 to 621 s each on 16 vCPUs (AMD EPYC, Intel Xeon).", "a search of outer waters by a learned potential (OrbMol-v2, with a cheap continuum), 3 runs (54 to 58 atoms): 1,035 to 1,160 s each on 32 vCPUs (AMD EPYC).", "relaxation with outer waters by B3LYP-D4 in C-PCM water, in PySCF, 2 runs (57 to 58 atoms): 1,028 to 1,280 s each on 32 vCPUs (AMD EPYC).", "vibrations with outer waters by B3LYP-D4 in C-PCM water, in PySCF, 8 runs (57 to 58 atoms): 1,781 to 2,608 s each on 32 vCPUs (AMD EPYC, Intel Xeon).", "def2-TZVPD single points in PySCF, in three functionals in SMD water, 3 runs (54 to 58 atoms): 952 to 1,278 s each on 32 vCPUs (AMD EPYC, Intel Xeon).", "relaxation of the likeliest forms by B3LYP-D4 in C-PCM water, in PySCF (21 atoms): 482 s on 8 vCPUs (AMD EPYC).", "relaxation with outer waters by B3LYP-D4 in C-PCM water, in PySCF (54 atoms): 3,191 s on 16 vCPUs (Intel Xeon)."]}